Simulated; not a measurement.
{"formula": "K2PaSbO6", "space_group": "P4/mmm", "property": "spin–orbit splittings at the band edges", "method": {"name": "r²SCAN with spin–orbit coupling", "program": "dft", "known_error": "In our tests on 11 semiconductors with no atom heavier than tellurium, r²SCAN's split-off energies were typically 5% under the measured ones (in Carrier and Wei, arXiv:cond-mat/0403409), while its gaps are usually too narrow, and its spin splittings have had only one test against measurement (Sakano et al., arXiv:1205.3005)."}, "notes": ["The bands, and so the gap, were made self-consistent with spin–orbit coupling, with no atom moved.", "The crystal has an inversion, which with time reversal keeps every level twofold, so no band's spins are split.", "The remaining notes are on the crystal's structure and ground state.", "Few compounds of Pa have been made, so a missing competing phase is likelier than usual.", "Where empty 5f levels set the gap, that in r²SCAN can be far narrower than a hybrid functional's, and we haven't tested it against measurement."], "caution": "The crystal's structure or ground state is in some doubt; see the notes after the results.", "values": {"r²SCAN_gap_without_the_coupling_eV": 2.97, "r²SCAN_gap_with_the_coupling_eV": 2.97, "valence_top_at": "Z", "conduction_bottom_at": "M", "valence_spin_splitting_meV": 0, "valence_spin_splitting_coefficient_α_eV_Å": 0, "conduction_spin_splitting_meV": 0, "conduction_spin_splitting_coefficient_α_eV_Å": 0}, "structure": {"cell": {"a": 5.878, "c": 4.198}, "sites": [["K", "2e", 0, 0.5, 0.5], ["Pa", "1a", 0, 0, 0], ["Sb", "1c", 0.5, 0.5, 0], ["O", "1b", 0, 0, 0.5], ["O", "1d", 0.5, 0.5, 0.5], ["O", "4j", 0.2615, 0.2615, 0]], "relaxed_in": "r²SCAN", "starting_structure": "a calculated one from the Alexandria database"}, "ground_state": {"method": "r²SCAN", "program": "dft", "energy_above_hull_meV_per_atom": 49, "magnetic_order": "none"}, "notes_on_the_results": {"notes": ["Without the coupling, neither edge is a threefold level that lies clear of the other bands, so no split-off energy is given.", "The remaining notes are on the crystal's structure and ground state.", "The crystal lies 49 meV per atom above another structure of this formula, one from our own calculations in space group Fm-3m."]}, "run_times": {"this_property": ["r²SCAN+SOC single point with band energies (10 atoms, 72 k-points, with a search for the band edges over many further k-points): 8 s on 16 vCPUs (Intel Xeon)."]}}